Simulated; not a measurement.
{"formula": "Rh2AgZn3", "space_group": "Cmmm", "property": "orbital make-up of the electronic states", "method": {"name": "r²SCAN, with Löwdin's projections of the states", "program": "our DFT code", "known_error": "In our tests on 61 crystals, our DFT code and VASP agreed within 0.05 eV on a centre and 1 point on a share nine times in ten, but another choice of orbitals often changes a share by 10 to 60% of itself, and typically moves a centre by 0.1 eV, or by 0.3 for an early metal's d and 0.7 for a metal's p."}, "notes": ["Our DFT code projects the states on free atoms' orbitals, made orthogonal by Löwdin's method, and our own script averages over energy, so counts and shares are approximate.", "A shell's centre is the mean energy of the middle 80% of its filled states, over all its element's atoms, and its marks are the means around their 10% and 90% points. Its count includes its share of the bonds, so a formally empty shell has one too.", "In our tests against measurement (in arXiv:1505.05245 and arXiv:2007.11150), r²SCAN put the d states of Zn and Cd 1.6 to 3.2 eV too high.", "Energies are from the Fermi level, and states are counted down to −12 eV, or −17 for Zn 3d. A shell may have gaps between its marks, so its centre is a mean and needn't be a level. Weight in a distant band can pull a mark far out, and the centre too.", "Densities of states are of both spins, and are converged to about 5%, except beside narrow peaks and in dips. Those at the Fermi level are averaged over about 0.1 eV, so beside a steep edge they take in its tail."], "caution": "Some of these results are doubtful; see the notes after them.", "structure": {"cell": {"a": 4.226, "b": 12.736, "c": 3.096}, "sites": [["Rh", "4i", 0, 0.3398, 0], ["Ag", "2a", 0, 0, 0], ["Zn", "2c", 0.5, 0, 0.5], ["Zn", "4j", 0, 0.1771, 0.5]], "relaxed_in": "r²SCAN", "starting_structure": "a calculated one from the Alexandria database"}, "values": {"filled_shells": {"Rh 4d": {"electrons_per_atom": 8.8, "centre_eV": -2.24, "lower_mark_eV": -4.9, "upper_mark_eV": -1.0}, "Ag 4d": {"electrons_per_atom": 9.8, "centre_eV": -5.6, "lower_mark_eV": -7.3, "upper_mark_eV": -4.1}, "Zn 3d": {"electrons_per_atom": 10.0, "centre_eV": -7.29, "lower_mark_eV": -7.8, "upper_mark_eV": -6.4}}, "states_at_the_fermi_level_per_eV_per_atom": 0.14, "mean_states_per_eV_per_atom_in_ranges_from_the_fermi_level": {"−1.5 to 0 eV": 0.66, "−0.3 to 0 eV": 0.16, "0 to 0.3 eV": 0.16, "0 to 1.5 eV": 0.33}, "shares_at_the_fermi_level_percent": {"Rh 4d": 44, "Zn 3d": 2, "Ag 4d": 2, "the rest": 52}, "states_at_the_fermi_level_per_eV_per_atom_of_its_element": {"Rh 4d": 0.19, "Ag 4d": 0.013, "Zn 3d": 0.007}}, "ground_state": {"method": "r²SCAN", "program": "our DFT code", "energy_above_hull_meV_per_atom": 0, "magnetic_order": "none"}, "notes_on_the_results": {"notes": ["Within 1.5 eV of the Fermi level the density of states, per eV and atom and averaged over about 0.1 eV, is highest (1.37) at the lower end of that range. Within 1.5 eV of the Fermi level it is lowest (0.14) at the Fermi level.", "The rest of the states lies in shells that aren't named, such as most elements' outer s, or in no orbital, as between the atoms. At the Fermi level it is so large that the named shells are a poor description. Most metals' empty p shells aren't projected on, so their neighbours' counts and shares take in part of that weight."]}, "run_times": {"this_property": ["Our DFT code, r²SCAN single point with density of states (6 atoms, 891 k-points, 5,376-point k-mesh for the density of states): 23 s on 16 vCPUs (AMD EPYC)."]}}